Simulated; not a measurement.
{"formula": "RbUOCl4", "space_group": "C2/m", "property": "electric field gradients and quadrupole couplings", "method": {"name": "r²SCAN+rVV10", "program": "dft", "known_error": "In our tests on 74 crystals, none a known magnet or with a U, 83 quadrupole couplings lay typically 10% from the measured ones, but small ones can be far off, and in four salts with nearly degenerate d orbitals Fe's Mössbauer splittings were mostly 1.6 to 3 times too large."}, "notes": ["The gradients are for atoms at rest. Vzz is the tensor's principal value of largest size. A coupling is the size of eQVzz/h, for the isotope's tabulated quadrupole moment Q (Stone, IAEA, INDC(NDS)-0833, 2021). A site's number counts its element's sites in the structure's order.", "Spin–orbit coupling is left out, which can move the gradients at and beside U. In our tests it moved some heavy elements' by next to nothing, and Bi's in Bi₂Se₃ by over half.", "The gradients are those of the magnetic state, whose order, uneven filling of the orbitals or slight distortion can give a site a gradient or an asymmetry that the structure's symmetry forbids. Where it makes a site's atoms differ, the largest is given. An NQR line leaves out the hyperfine field of that order, which would split it.", "The remaining notes are on the crystal's structure and ground state.", "A partly filled 5f shell has several states in r²SCAN, and a calculation can end in one that is up to 0.1 eV per atom above the lowest, with another gap and another ranking of the magnetic orders.", "The ground state's moments on uranium are the spins alone, without the orbital moments that spin–orbit coupling brings. The real moments on uranium, and their order, may be quite different, or they may vanish.", "r²SCAN puts the filled 5f levels of uranium too high and the empty ones too low, so the real gap may be much wider than r²SCAN's, as it was by 1.5 to 2 eV in our tests of three dioxides.", "With spin–orbit coupling a gap in r²SCAN+rVV10 is usually too narrow, so it needn't be nearer the real one than the gap without.", "r²SCAN+rVV10 can choose the wrong magnetic order, or give one to a crystal that really has none."], "caution": "Some of these results are doubtful; see the notes after them.", "values": {"sites": {"Rb": {"Vzz_1e21_V_per_m2": 1.33, "asymmetry": 0.9, "isotope": "87Rb", "quadrupole_coupling_size_MHz": 4.29, "highest_NQR_line_MHz": 2.41}, "U": {"Vzz_1e21_V_per_m2": null}, "O": {"Vzz_1e21_V_per_m2": 2.72, "asymmetry": 0.18, "isotope": "17O", "quadrupole_coupling_size_MHz": 1.68, "highest_NQR_line_MHz": 0.502}, "Cl1": {"Vzz_1e21_V_per_m2": 4.79, "asymmetry": 0.47, "Vzz_axis": "towards a neighbouring U", "isotope": "35Cl", "quadrupole_coupling_size_MHz": 9.47, "highest_NQR_line_MHz": 4.91}, "Cl2": {"Vzz_1e21_V_per_m2": 4.75, "asymmetry": 0.46, "Vzz_axis": "towards a neighbouring U", "isotope": "35Cl", "quadrupole_coupling_size_MHz": 9.38, "highest_NQR_line_MHz": 4.85}}}, "structure": {"cell": {"a": 12.193, "b": 4.123, "c": 7.844, "beta": 109.39}, "sites": [["Rb", "2a", 0, 0, 0], ["U", "2d", 0, 0.5, 0.5], ["O", "2c", 0, 0, 0.5], ["Cl", "4i", 0.3454, 0, 0.1812], ["Cl", "4i", 0.3519, 0, 0.6691]], "relaxed_in": "r²SCAN+rVV10", "starting_structure": "a guess, made by putting other elements into another crystal's structure, and relaxing or resizing it with learned potentials"}, "ground_state": {"method": "r²SCAN+rVV10", "program": "dft", "energy_above_hull_meV_per_atom": 0, "magnetic_order": "antiferromagnetic"}, "notes_on_the_results": {"notes": ["In 10²¹ V/m², Vzz comes out as −29.2 (asymmetry 0.86) at U. That isn't given as a value, since the f shell may be partly filled, and this calculation can't be relied on for which of its orbitals are filled.", "By Löwdin's projections, Cl1's p orbital along the axis of Vzz holds 1.71 electrons, and the two across it 1.84 each on average; Cl2's p orbital along the axis of Vzz holds 1.71 electrons, and the two across it 1.83 each on average. These counts move charge from anions to cations, so they compare only between sites with like neighbours, and to about 0.03 electron. In our tests an imbalance of under 0.2 electron followed the gradient poorly.", "Where the asymmetry is near 1, Vzz's sign and axis say little.", "The remaining notes are on the crystal's structure and ground state.", "The crystal's strongest bonds, judged by their lengths, formed layers before its relaxation, and now form a three-dimensional network."]}, "run_times": {"this_property": ["r²SCAN+rVV10 single point with electric field gradients (14 atoms, 120 k-points, spin-polarised): 72 s on 16 vCPUs (Intel Xeon).", "r²SCAN+rVV10 single point (14 atoms, 120 k-points, spin-polarised): 1.9 min on 16 vCPUs (Intel Xeon).", "Together these used 50 vCPU-minutes."]}}